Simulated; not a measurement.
{"formula": "Ba2Cu6GaSi", "space_group": "R-3m", "property": "orbital make-up of the electronic states", "method": {"name": "r²SCAN, with Löwdin's projections of the states", "program": "our DFT code", "known_error": "In our tests on 61 crystals, our DFT code and VASP agreed within 0.05 eV on a centre and 1 point on a share nine times in ten, but another choice of orbitals often changes a share by 10 to 60% of itself, and typically moves a centre by 0.1 eV, or by 0.3 for an early metal's d and 0.7 for a metal's p."}, "notes": ["Our DFT code projects the states on free atoms' orbitals, made orthogonal by Löwdin's method, and our own script averages over energy, so counts and shares are approximate.", "A shell's centre is the mean energy of the middle 80% of its filled states, over all its element's atoms, and its marks are the means around their 10% and 90% points. Its count includes its share of the bonds, so a formally empty shell has one too.", "Energies are from the Fermi level, and states are counted down to −12 eV, or −17 for Ba 5p, Ga 4s, Ga 4p and Si 3p. A shell may have gaps between its marks, so its centre is a mean and needn't be a level. Weight in a distant band can pull a mark far out, and the centre too.", "Densities of states are of both spins, and are converged to about 5%, except beside narrow peaks and in dips. Those at the Fermi level are averaged over about 0.1 eV, so beside a steep edge they take in its tail.", "The rest of the states lies in shells that aren't named, such as most elements' outer s, or in no orbital, as between the atoms. Most metals' empty p shells aren't projected on, so their neighbours' counts and shares take in part of that weight.", "The empty d shell of Ba is projected on for the shares, and not for the counts.", "The d shell of Ba is wide enough to take in part of the neighbours' states, so its weight at the Fermi level can be too high.", "These states are calculated without spin–orbit coupling, which would split Ba 5p."], "values": {"filled_shells": {"Ba 5p": {"electrons_per_atom": 6.0, "centre_eV": -13.76, "lower_mark_eV": -14.1, "upper_mark_eV": -13.2}, "Cu 3d": {"electrons_per_atom": 9.8, "centre_eV": -3.13, "lower_mark_eV": -4.1, "upper_mark_eV": -2.3}, "Ga 4s": {"electrons_per_atom": 1.5, "centre_eV": -6.6, "lower_mark_eV": -7.7, "upper_mark_eV": -1.9}, "Ga 4p": {"electrons_per_atom": 3.2, "centre_eV": -2.27, "lower_mark_eV": -5.6, "upper_mark_eV": -0.2}, "Si 3p": {"electrons_per_atom": 3.8, "centre_eV": -3.38, "lower_mark_eV": -5.7, "upper_mark_eV": -0.7}}, "states_at_the_fermi_level_per_eV_per_atom": 0.45, "mean_states_per_eV_per_atom_in_ranges_from_the_fermi_level": {"−1.5 to 0 eV": 0.44, "−0.3 to 0 eV": 0.51, "0 to 0.3 eV": 0.44, "0 to 1.5 eV": 0.38}, "shares_at_the_fermi_level_percent": {"Ba 5d": 29, "Ga 4p": 18, "Cu 3d": 16, "Si 3p": 13, "Ga 4s": 1, "the rest": 22}, "states_at_the_fermi_level_per_eV_per_atom_of_its_element": {"Ba 5d": 0.65, "Cu 3d": 0.12, "Ga 4s": 0.06, "Ga 4p": 0.82, "Si 3p": 0.59}}, "structure": {"cell": {"a": 6.276, "c": 17.039}, "sites": [["Ba", "6c", 0, 0, 0.2932], ["Cu", "18h", 0.1319, 0.8681, 0.1216], ["Ga", "3a", 0, 0, 0], ["Si", "3b", 0, 0, 0.5]], "relaxed_in": "r²SCAN", "starting_structure": "a calculated one from the Alexandria database"}, "ground_state": {"method": "r²SCAN", "program": "our DFT code", "energy_above_hull_meV_per_atom": 57, "magnetic_order": "none"}, "notes_on_the_results": {"notes": ["Within 1.5 eV of the Fermi level the density of states, per eV and atom and averaged over about 0.1 eV, is highest (0.57) at −1.35 eV. It stays above half of that from −1.58 to −1.18 eV, which reaches beyond those 1.5 eV. Within 1.5 eV of the Fermi level it is lowest (0.21) at −1.05 eV."]}, "run_times": {"this_property": ["Our DFT code, r²SCAN single point with density of states, 2 runs (10 atoms, 7×7×7 k-mesh, 13×13×13 k-mesh for the density of states): 23 to 29 s each on 16 vCPUs (AMD EPYC).", "Of these, the runs added for the analysis of the shells (methods run: r²SCAN) used 7.7 vCPU-minutes.", "Of these, the runs added for the analysis of the Fermi level (methods run: r²SCAN) used 6.1 vCPU-minutes.", "A calculation may also rest on runs that weren't added for it."]}}